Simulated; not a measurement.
{"series": "Wet etching by water, with 6 further water molecules: Si(OH)₃ bound to a bridging C", "what_changes": "the group that leaves", "about": "These values are gathered from the members' own records, and the series may have further members that aren't given here. A pair of members is compared in the methods that have both. The methods disagree on it if two put it in opposite orders, each by more than any stated margin, and it's otherwise too close to tell if one is within that margin. Signs are counted likewise. A percentage is null where the mean size is within the margin. Agreement between methods doesn't show that they're right.", "quantities": [{"quantity": "the free-energy barrier at 25 °C, in kJ/mol, as the largest rise from the separate reactants, their complex or an intermediate", "methods_and_checks": ["Each cluster is a free molecule, whose name gives the bond that breaks after a dash, or as atoms 1 and 2 of its SMILES, and one step's rate isn't a film's etch rate. The functionals' values are def2-TZVPD single points by PySCF 2.15.1, in SMD water unless another continuum is named, on B3LYP-D4's structures, which a learned potential proposed, and with B3LYP-D4's vibrations. Any CCSD(T) is Psi4 1.11's DLPNO, with MP2's correction to the basis limit and ωB97M-V's solvation. The separate reactants are the cluster alone, and the etchant with its waters, each at 1 mol/L but for water, which is pure. Every method's barrier is along the path whose top is the lowest found by ωB97M-V, though it may start from a minimum beside that path, and every method's highest free energy is on that same path, which needn't be the lowest by the other methods. These calculations missed their check against measurements. ωB97M-V's barriers are 13 kJ/mol (17%) off on average for molecules in water, and order 49 of 53 clearly different pairs rightly, but its differences are about as far off as the measured ones are large. Against films' etch rates it's 27 kJ/mol (30%) off for Si, Ge and their compounds, and 44 (54%) too low for metals' oxides. It orders only 24 of 35 clear pairs of films rightly, and wrongly makes nitride faster than silica in dilute HF, and Ge slower than Si in H₂O₂."], "members": [{"member": "Si(OH)₃–CH₃", "note": "Dissociative.", "ωB97M-V": 197.7, "PBE0-D3(BJ)": 181.3, "r²SCAN-D4": 168.3, "LC-ωPBE-D3(BJ)": 195.3, "ωB97M-V in C-PCM": 201.1}, {"member": "Si(OH)₃–CH₂SiH₃", "note": "Associative.", "ωB97M-V": 176.7, "PBE0-D3(BJ)": 166.2, "r²SCAN-D4": 158.5, "LC-ωPBE-D3(BJ)": 185.3, "ωB97M-V in C-PCM": 185.3}], "agreement": {"margin": 4.0, "all methods": {"on_each_member's_sign": {"agree": 2, "disagree": 0}, "on_each_pair's_order": {"agree": 1, "disagree": 0}}, "PBE0-D3(BJ) against ωB97M-V": {"on_each_member's_sign": {"agree": 2, "disagree": 0}, "on_each_pair's_order": {"agree": 1, "disagree": 0}, "mean_difference": -13.4, "mean_absolute_difference_as_percent_of_the_mean_size": 7.2, "mean_absolute_difference_in_changes_between_members_as_percent_of_their_mean_size": 28.1}, "r²SCAN-D4 against ωB97M-V": {"on_each_member's_sign": {"agree": 2, "disagree": 0}, "on_each_pair's_order": {"agree": 1, "disagree": 0}, "mean_difference": -23.8, "mean_absolute_difference_as_percent_of_the_mean_size": 12.7, "mean_absolute_difference_in_changes_between_members_as_percent_of_their_mean_size": 53.3}, "LC-ωPBE-D3(BJ) against ωB97M-V": {"on_each_member's_sign": {"agree": 2, "disagree": 0}, "on_each_pair's_order": {"agree": 1, "disagree": 0}, "mean_difference": 3.1, "mean_absolute_difference_as_percent_of_the_mean_size": 2.9, "mean_absolute_difference_in_changes_between_members_as_percent_of_their_mean_size": 52.4}, "ωB97M-V in C-PCM against ωB97M-V": {"on_each_member's_sign": {"agree": 2, "disagree": 0}, "on_each_pair's_order": {"agree": 1, "disagree": 0}, "mean_difference": 6.0, "mean_absolute_difference_as_percent_of_the_mean_size": 3.2, "mean_absolute_difference_in_changes_between_members_as_percent_of_their_mean_size": 24.8}}}, {"quantity": "the path's highest free energy above the separate reactants at 25 °C, in kJ/mol", "methods_and_checks": ["Each cluster is a free molecule, whose name gives the bond that breaks after a dash, or as atoms 1 and 2 of its SMILES, and one step's rate isn't a film's etch rate. The functionals' values are def2-TZVPD single points by PySCF 2.15.1, in SMD water unless another continuum is named, on B3LYP-D4's structures, which a learned potential proposed, and with B3LYP-D4's vibrations. Any CCSD(T) is Psi4 1.11's DLPNO, with MP2's correction to the basis limit and ωB97M-V's solvation. The separate reactants are the cluster alone, and the etchant with its waters, each at 1 mol/L but for water, which is pure. Every method's barrier is along the path whose top is the lowest found by ωB97M-V, though it may start from a minimum beside that path, and every method's highest free energy is on that same path, which needn't be the lowest by the other methods. These calculations missed their check against measurements. ωB97M-V's barriers are 13 kJ/mol (17%) off on average for molecules in water, and order 49 of 53 clearly different pairs rightly, but its differences are about as far off as the measured ones are large. Against films' etch rates it's 27 kJ/mol (30%) off for Si, Ge and their compounds, and 44 (54%) too low for metals' oxides. It orders only 24 of 35 clear pairs of films rightly, and wrongly makes nitride faster than silica in dilute HF, and Ge slower than Si in H₂O₂."], "members": [{"member": "Si(OH)₃–CH₃", "ωB97M-V": 197.7, "PBE0-D3(BJ)": 181.3, "r²SCAN-D4": 168.3, "LC-ωPBE-D3(BJ)": 195.3, "ωB97M-V in C-PCM": 201.1}, {"member": "Si(OH)₃–CH₂SiH₃", "ωB97M-V": 176.7, "PBE0-D3(BJ)": 166.2, "r²SCAN-D4": 158.5, "LC-ωPBE-D3(BJ)": 185.3, "ωB97M-V in C-PCM": 185.3}], "agreement": {"margin": 4.0, "all methods": {"on_each_member's_sign": {"agree": 2, "disagree": 0}, "on_each_pair's_order": {"agree": 1, "disagree": 0}}, "PBE0-D3(BJ) against ωB97M-V": {"on_each_member's_sign": {"agree": 2, "disagree": 0}, "on_each_pair's_order": {"agree": 1, "disagree": 0}, "mean_difference": -13.4, "mean_absolute_difference_as_percent_of_the_mean_size": 7.2, "mean_absolute_difference_in_changes_between_members_as_percent_of_their_mean_size": 28.1}, "r²SCAN-D4 against ωB97M-V": {"on_each_member's_sign": {"agree": 2, "disagree": 0}, "on_each_pair's_order": {"agree": 1, "disagree": 0}, "mean_difference": -23.8, "mean_absolute_difference_as_percent_of_the_mean_size": 12.7, "mean_absolute_difference_in_changes_between_members_as_percent_of_their_mean_size": 53.3}, "LC-ωPBE-D3(BJ) against ωB97M-V": {"on_each_member's_sign": {"agree": 2, "disagree": 0}, "on_each_pair's_order": {"agree": 1, "disagree": 0}, "mean_difference": 3.1, "mean_absolute_difference_as_percent_of_the_mean_size": 2.9, "mean_absolute_difference_in_changes_between_members_as_percent_of_their_mean_size": 52.4}, "ωB97M-V in C-PCM against ωB97M-V": {"on_each_member's_sign": {"agree": 2, "disagree": 0}, "on_each_pair's_order": {"agree": 1, "disagree": 0}, "mean_difference": 6.0, "mean_absolute_difference_as_percent_of_the_mean_size": 3.2, "mean_absolute_difference_in_changes_between_members_as_percent_of_their_mean_size": 24.8}}}, {"quantity": "the free energy of the whole reaction with the neutral reagent, between separate molecules with no explicit water at 25 °C, in kJ/mol", "methods_and_checks": ["Each cluster is a free molecule, whose name gives the bond that breaks after a dash, or as atoms 1 and 2 of its SMILES, and one step's rate isn't a film's etch rate. The functionals' values are def2-TZVPD single points by PySCF 2.15.1, in SMD water unless another continuum is named, on B3LYP-D4's structures, which a learned potential proposed, and with B3LYP-D4's vibrations. Any CCSD(T) is Psi4 1.11's DLPNO, with MP2's correction to the basis limit and ωB97M-V's solvation. The separate reactants are the cluster alone, and the etchant with its waters, each at 1 mol/L but for water, which is pure.", "Against eight measured equilibria, ωB97M-V's net reactions are 28 kJ/mol (109%) too favourable for the four in which HF replaces a borate's OH, and 6 (47%) off on average for the rest."], "members": [{"member": "Si(OH)₃–CH₃", "ωB97M-V": -99.2, "PBE0-D3(BJ)": -93.7, "r²SCAN-D4": -103.7, "LC-ωPBE-D3(BJ)": -94.5, "CCSD(T)": -100.1, "ωB97M-V in C-PCM": -107.6}, {"member": "Si(OH)₃–CH₂SiH₃", "ωB97M-V": -95.7, "PBE0-D3(BJ)": -90.2, "r²SCAN-D4": -100.4, "LC-ωPBE-D3(BJ)": -89.5, "CCSD(T)": -96.1, "ωB97M-V in C-PCM": -101.7}], "agreement": {"margin": 4.0, "all methods": {"on_each_member's_sign": {"agree": 2, "disagree": 0}, "on_each_pair's_order": {"agree": 0, "disagree": 0, "too_close_to_tell": 1}}, "PBE0-D3(BJ) against ωB97M-V": {"on_each_member's_sign": {"agree": 2, "disagree": 0}, "on_each_pair's_order": {"agree": 0, "disagree": 0, "too_close_to_tell": 1}, "mean_difference": 5.5, "mean_absolute_difference_as_percent_of_the_mean_size": 5.6, "mean_absolute_difference_in_changes_between_members_as_percent_of_their_mean_size": null}, "r²SCAN-D4 against ωB97M-V": {"on_each_member's_sign": {"agree": 2, "disagree": 0}, "on_each_pair's_order": {"agree": 0, "disagree": 0, "too_close_to_tell": 1}, "mean_difference": -4.6, "mean_absolute_difference_as_percent_of_the_mean_size": 4.7, "mean_absolute_difference_in_changes_between_members_as_percent_of_their_mean_size": null}, "LC-ωPBE-D3(BJ) against ωB97M-V": {"on_each_member's_sign": {"agree": 2, "disagree": 0}, "on_each_pair's_order": {"agree": 0, "disagree": 0, "too_close_to_tell": 1}, "mean_difference": 5.45, "mean_absolute_difference_as_percent_of_the_mean_size": 5.6, "mean_absolute_difference_in_changes_between_members_as_percent_of_their_mean_size": null}, "CCSD(T) against ωB97M-V": {"on_each_member's_sign": {"agree": 2, "disagree": 0}, "on_each_pair's_order": {"agree": 0, "disagree": 0, "too_close_to_tell": 1}, "mean_difference": -0.65, "mean_absolute_difference_as_percent_of_the_mean_size": 0.7, "mean_absolute_difference_in_changes_between_members_as_percent_of_their_mean_size": null}, "ωB97M-V in C-PCM against ωB97M-V": {"on_each_member's_sign": {"agree": 2, "disagree": 0}, "on_each_pair's_order": {"agree": 0, "disagree": 0, "too_close_to_tell": 1}, "mean_difference": -7.2, "mean_absolute_difference_as_percent_of_the_mean_size": 7.4, "mean_absolute_difference_in_changes_between_members_as_percent_of_their_mean_size": null}}}]}